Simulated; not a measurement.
{"formula": "ScNi4B4", "space_group": "P4_2/nmc", "property": "orbital make-up of the electronic states", "method": {"name": "r²SCAN, with Löwdin's projections of the states", "program": "our DFT code", "known_error": "In our tests on 61 crystals, our DFT code and VASP agreed within 0.05 eV on a centre and 1 point on a share nine times in ten, but another choice of orbitals often changes a share by 10 to 60% of itself, and typically moves a centre by 0.1 eV, or by 0.3 for an early metal's d and 0.7 for a metal's p."}, "notes": ["Our DFT code projects the states on free atoms' orbitals, made orthogonal by Löwdin's method, and our own script averages over energy, so counts and shares are approximate.", "A shell's centre is the mean energy of the middle 80% of its filled states, over all its element's atoms, and its marks are the means around their 10% and 90% points. Its count includes its share of the bonds, so a formally empty shell has one too.", "Energies are from the Fermi level, and states are counted down to −12 eV, or −17 for Sc 3d and B 2p. A shell may have gaps between its marks, so its centre is a mean and needn't be a level. Weight in a distant band can pull a mark far out, and the centre too.", "Densities of states are of both spins, and are converged to about 5%, except beside narrow peaks and in dips. Those at the Fermi level are averaged over about 0.1 eV, so beside a steep edge they take in its tail.", "The rest of the states lies in shells that aren't named, such as most elements' outer s, or in no orbital, as between the atoms. Most metals' empty p shells aren't projected on, so their neighbours' counts and shares take in part of that weight.", "The d shell of Sc is wide enough to take in part of the neighbours' states, so its weight in the filled states and at the Fermi level can be too high."], "values": {"filled_shells": {"Sc 3d": {"electrons_per_atom": 1.8, "centre_eV": -2.86, "lower_mark_eV": -8.0, "upper_mark_eV": -0.3}, "Ni 3d": {"electrons_per_atom": 8.7, "centre_eV": -2.93, "lower_mark_eV": -5.2, "upper_mark_eV": -1.2}, "B 2p": {"electrons_per_atom": 2.7, "centre_eV": -4.88, "lower_mark_eV": -8.6, "upper_mark_eV": -1.3}}, "states_at_the_fermi_level_per_eV_per_atom": 0.59, "mean_states_per_eV_per_atom_in_ranges_from_the_fermi_level": {"−1.5 to 0 eV": 0.51, "−0.3 to 0 eV": 0.53, "0 to 0.3 eV": 0.5, "0 to 1.5 eV": 0.37}, "shares_at_the_fermi_level_percent": {"Ni 3d": 51, "B 2p": 27, "Sc 3d": 15, "the rest": 7}, "states_at_the_fermi_level_per_eV_per_atom_of_its_element": {"Sc 3d": 0.81, "Ni 3d": 0.67, "B 2p": 0.35}}, "structure": {"origin_choice": 2, "cell": {"a": 4.958, "c": 6.844}, "sites": [["Sc", "2a", 0.75, 0.25, 0.75], ["Ni", "8g", 0.25, 0.0014, 0.6147], ["B", "8g", 0.25, 0.0761, 0.9102]], "relaxed_in": "r²SCAN", "starting_structure": "a calculated one from the Alexandria database"}, "ground_state": {"method": "r²SCAN", "program": "our DFT code", "energy_above_hull_meV_per_atom": 48, "magnetic_order": "none"}, "notes_on_the_results": {"notes": ["Within 1.5 eV of the Fermi level the density of states, per eV and atom and averaged over about 0.1 eV, is highest (0.60) at −1.25 eV. It stays above half of that from −1.48 to +0.58 eV. Within 1.5 eV of the Fermi level it is lowest (0.22) at the lower end of that range."]}, "run_times": {"this_property": ["Our DFT code, r²SCAN single point with density of states (18 atoms, 245 k-points, 1,690-point k-mesh for the density of states): 27 s on 16 vCPUs (AMD EPYC)."]}}